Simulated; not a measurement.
{"formula": "IrF4", "space_group": "Fdd2", "property": "orbital make-up of the electronic states", "method": {"name": "r²SCAN, with Löwdin's projections of the states", "program": "our DFT code", "known_error": "In our tests on 61 crystals, our DFT code and VASP agreed within 0.05 eV on a centre and 1 point on a share nine times in ten, but another choice of orbitals often changes a share by 10 to 60% of itself, and typically moves a centre by 0.1 eV, or by 0.3 for an early metal's d and 0.7 for a metal's p."}, "notes": ["Our DFT code projects the states on free atoms' orbitals, made orthogonal by Löwdin's method, and our own script averages over energy, so counts and shares are approximate.", "A shell's centre is the mean energy of the middle 80% of its filled states, over all its element's atoms, and its marks are the means around their 10% and 90% points. Its count includes its share of the bonds, so a formally empty shell has one too.", "What a shell has below the lowest energy that is counted, as in the 2s bands of N, O and F, is left out, so its count can be short.", "Energies are from the valence-band top, and states are counted down to −12 eV. A shell may have gaps between its marks, so its centre is a mean and needn't be a level. Weight in a distant band can pull a mark far out, and the centre too.", "The shares of the highest filled and the lowest empty state are means over any states that are degenerate with them. Those within 0.3 eV can differ, since a flatter band nearby can outweigh that state.", "The rest of the states lies in shells that aren't named, such as most elements' outer s, or in no orbital, as between the atoms. Most metals' empty p shells aren't projected on, so their neighbours' counts and shares take in part of that weight.", "These states are calculated without spin–orbit coupling, which would split Ir 5d, and could mix or swap the make-up of the band edges.", "The remaining notes are on the crystal's structure and ground state.", "The ground state's two gaps alone don't show whether spin–orbit coupling has inverted the bands.", "With spin–orbit coupling a gap in r²SCAN is usually too narrow, unless the bands are inverted, so it needn't be nearer the real one than the gap without.", "The magnetic orders were compared without spin–orbit coupling, which is strong on Ir, and can change which is lowest.", "r²SCAN can choose the wrong magnetic order, or give one to a crystal that really has none."], "caution": "The crystal's structure or ground state is in some doubt; see the notes after the results.", "values": {"filled_shells": {"Ir 5d": {"electrons_per_atom": 6.5, "centre_eV": -3.38, "lower_mark_eV": -7.7, "upper_mark_eV": -0.3}, "F 2p": {"electrons_per_atom": 5.5, "centre_eV": -4.95, "lower_mark_eV": -7.6, "upper_mark_eV": -2.3}}, "shares_within_0.3_eV_of_the_valence_band_top_percent": {"Ir 5d": 64, "F 2p": 34, "the rest": 1}, "shares_within_0.3_eV_of_the_conduction_band_bottom_percent": {"Ir 5d": 67, "F 2p": 32, "the rest": 2}, "shares_of_the_highest_filled_state_percent": {"Ir 5d": 63, "F 2p": 37, "the rest": 1}, "shares_of_the_lowest_empty_state_percent": {"Ir 5d": 69, "F 2p": 29, "the rest": 2}, "other_spins_edge_below_the_valence_band_top_eV": 0.28, "other_spins_edge_above_the_conduction_band_bottom_eV": 1.67, "top_and_bottom_have_opposite_spins": false}, "structure": {"cell": {"a": 9.23, "b": 9.689, "c": 5.731}, "sites": [["Ir", "8a", 0, 0, 0], ["F", "16b", 0.1249, 0.1686, 0.9963], ["F", "16b", 0.1231, 0.4192, 0.7172]], "relaxed_in": "r²SCAN", "starting_structure": "a calculated one from the Materials Project"}, "ground_state": {"method": "r²SCAN", "program": "our DFT code", "energy_above_hull_meV_per_atom": 0, "magnetic_order": "ferromagnetic"}, "notes_on_the_results": {"notes": ["The remaining notes are on the crystal's structure and ground state.", "Without a U, the gap in r²SCAN of a compound with moments on an open d shell can be several times too narrow."]}, "run_times": {"this_property": ["Our DFT code, r²SCAN single point with density of states (10 atoms, 7×7×7 k-mesh, 13×13×13 k-mesh for the density of states, spin-polarised): 31 s on 16 vCPUs (AMD EPYC)."]}}